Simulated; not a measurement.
{"title": "Selective deposition: Ru(EtCp)₂ [bis(ethylcyclopentadienyl)ruthenium] on a layer of the inhibitor benzaldehyde on bare TiN(100)", "layer": {"each_molecule_binds_by": "benzaldehyde → benzaldehyde*", "molecules_in_the_full_cell": 4, "molecules_per_nm2": 2.2, "note": "The layer is taken as given here, whether or not it would form and last at a process's temperature."}, "notation": "A star marks what is bound to the surface, and an inhibitor's group is written as its formula in square brackets.", "series": [{"series": "Selective deposition: Ru(EtCp)₂ [bis(ethylcyclopentadienyl)ruthenium] on a layer of benzaldehyde on each surface", "what_changes": "the surface"}, {"series": "Selective deposition: each precursor on a layer of benzaldehyde on bare TiN(100)", "what_changes": "the precursor"}, {"series": "Selective deposition: Ru(EtCp)₂ [bis(ethylcyclopentadienyl)ruthenium] on a layer of each inhibitor on bare TiN(100)", "what_changes": "the inhibitor"}], "method": {"slab": "The slab was cut from the bulk crystal, with 4 atomic layers. The lowest 2 are held at the bulk's places. Its pattern was then repeated in a wider cell. Learned potentials proposed the layer's packing. For this record DFT relaxed all but the 80 held atoms of the slab's 216 (Ti₈₀C₂₈H₂₄N₈₀O₄), in a periodic cell of 13.36 by 13.36 Å at 90° (1.78 nm²) that is 30 Å high. Those atoms and that height are the full layer's.", "dft": "Plane-wave PAW DFT, with a cutoff of 540 eV (around which the plane waves fade out), a 2×2 mesh of k-points shifted from Γ by 0.5 and 0.5 of a step, Gaussian smearing of 0.2 eV and a dipole correction. Each gas is one molecule in a box, at the same cutoff. Structures were converged on r²SCAN+rVV10's own forces, to 0.05 eV/Å, or at worst 0.1, unless a doubt says otherwise, by our optimiser, in which a learned potential only chooses the next point. Each energy is then a single point with a search for lower electronic states, magnetic ones included. The values in optB88-vdW and rev-vdW-DF2 are such single points on r²SCAN+rVV10's structures, and not those methods' own minima or saddles.", "search": "The structures were proposed by the potential PET-MAD (PET-MAD-S 1.6, learned from r²SCAN without spin), with D3(BJ) added. For binding, the whole precursor was dropped on the layer from up to 22 starts, and the lowest were briefly annealed with the layer. A reaction's own start counts as bound too, unless the potential's way in to it has a hump that would hinder it. A lower start behind such a hump is noted, or listed as a reaction if it binds by over 1.8 eV. Each search's energies count from the lowest, in DFT, of a few forms of the layer alone, among them any lower one that it had itself made. These reactions were searched, unless a note says otherwise: the sort that is fastest on the clean face and up to two others, at the roomiest places that the layer leaves, and the likeliest of a few sorts of attack on the inhibitor. For each, the precursor was lowered into the layer from up to 22 starts, held with its bonds half made, and annealed. The lowest structures were climbed to saddles, or scanned along those bonds. Where the top was low, the precursor was also drawn back out by stages, to look for a higher point on its way in. DFT then converged the best path's top and its products, but didn't follow the path between them. A saddle has a negative curvature in DFT along the reacting bonds, and may have soft unstable motions besides. Where none was reached, the top is a structure that springs held, without the springs' energy, which can lie above or below the true saddle. Where the way in has a top too, the values are for the one whose free energy at 500 K is estimated to be higher, and each rate takes whichever is higher by its own method and temperature. A second learned potential also annealed some of the best structures, and its structure is used where DFT found that clearly lower. A lower pose or path, or another reaction altogether, may exist.", "warnings": "The optimiser's points go through the program's interface for dynamics, which can warn of a trajectory's energy whenever the search jumps to an unrelated structure. A real change of electronic state at a given structure shows against its single point, and is then listed as a doubt.", "states": "All of these are r²SCAN+rVV10's, unless a key names another method. An atom's number is its place in the cell, and a bonded neighbour is any atom within about 1.3 times the sum of the covalent radii, which at a saddle can be a mere contact. Energies count from the surface before the step, with any arriving gas far away. Atoms' moments are Hirshfeld's. The dipole is the whole cell's, and is positive where its positive end is on top. The room above a site is the mean distance to the inhibitors' nearest heavy atom from points 1.5, 3 and 4.5 Å above it, each counted up to 6 Å. Positions are those of the precursor and the atoms that hold it, with the vacuum along +z.", "rates": "Rates are by transition-state theory, from each named method's energies on r²SCAN+rVV10's structures, with a value for each temperature. The spread is the range of the methods' logarithms. rev-vdW-DF2 and optB88-vdW are close kin, so their agreement shows little. Gases are ideal, with their translation, rigid rotation, symmetry number and spin. Estimated vibrations come from a rule of ours, which turns a gas's rigid motions into soft vibrations and is fitted to calculated ones, so their prefactors are only typical ones. On 919 calculated states, most of them outside that fit, it misses the free energy's thermal part by 12% on average (about 13-fold in a rate at 280 °C), and by far more with bulky ligands, so it's shifted to match a like calculated state where there is one. For a bulky precursor that is bonded or reacting on an insulator's layer, that shift instead comes from fits of ours to how tightly its structure is held, made on about 4,000 calculated states. With each face left out in turn, they miss those states' thermal part by 5% on average (about threefold in a rate at 250 °C). They're less sure in the most crowded states, and at a top that is no saddle. On a conductor's layer the same fits are used, and are less sure, since they were made on insulators. They're corrected there by half of their mean miss on the clean face, for that precursor or else for others. Every site is taken to cover 0.2 nm², to match the calculated one, to ignore its neighbours and to trap each molecule that strikes it while it's empty. Desorption follows from that by detailed balance. “At once” marks a constant over kT/h, about 10¹³ s⁻¹, where this theory fails and no spread is given. A reaction's rate is how fast an unreacted site is converted for good, if that were its only reaction. A product can fall back until its by-product leaves, or until a further step uses it up, which is assumed to take a second. Only the time that a site spends unreacted is counted, so a rate can exceed that step's. The rate includes the wait for a molecule, so it can't exceed the collisions, and methods that all reach that limit may still differ on the barrier. Tunnelling, other conformers and a weakly bound molecule's free gliding are left out, so the spread isn't the whole error. These are single steps on an ideal face, and not rates of growth."}, "known_errors": ["This method's transition states missed our check against measurements: r²SCAN+rVV10 put 18 of 19, mostly of small molecules on silicon and metals, lower against the gas than experiments do, and was off by 0.38 eV on average (76% of their mean size, or 3.7 decades in a rate at 250 °C), and rev-vdW-DF2 by 0.30 eV (59%). A second check judged r²SCAN+rVV10's mean errors by pass marks that we fixed beforehand. Its measurements are mostly of small molecules, and its desorptions mostly of weakly bound ones, near 200 K. The 55 free-energy barriers to desorption from metals were 22% off, mostly too high, which passes, but is no better than guessing one value for all (rev-vdW-DF2 was 30% off, mostly too low, and misses). Without Au and Ag r²SCAN+rVV10's error is 32%, which would miss. The 31 on bare oxides and graphite were 18% off, which passes (rev-vdW-DF2 was 29% off, and misses). The 20 prefactors of desorption were 1.5 decades off, mostly too high, which only just passes, but is no better than guessing one value for all. The 16 free-energy barriers to a first reaction on metals were 26% off, mostly too low, which misses (rev-vdW-DF2 was 26% off, mostly too low, and misses). The 14 free-energy barriers to a layer's decomposition on metals were 51% off, mostly too high, which misses, and is no better than guessing one value for all (rev-vdW-DF2 was 50% off, and misses). The worst was four times too high, in a perfect layer that left its fragments no free site, and 3 more layers gave no value. The 10 chances that a precursor reacts at a collision were 4.2 decades off, too high in 8, which misses, and is no better than guessing one value for all (rev-vdW-DF2 was 4.0 decades off, too high in 8, and misses). About half of those references are our estimates from the dose that saturates a face, whereas the calculation is for its best site. The 12 chances that H₂ or CH₄ reacts at a collision with a metal were 1.6 decades off, too high in 12, which passes (rev-vdW-DF2 was 1.0 decades off, too high in 10, and passes). The 43 full layers' densities were 27% off, which misses. On metals the outcome was right for 42 of 43 molecules that react on heating, and 18 of 27 that leave whole, which misses. Another 5 of its slowest cases hadn't ended. No rate was checked for a precursor of Mo, Ru or Hf, on a native oxide, or for any precursor on a layer.", "The layer is one packing in a small periodic cell, on an ideal slab, and a missing molecule repeats in every cell. A real layer has a range of gaps, and boundaries and dirt, and can spread aside to make room. A co-reactant can also change it, as by hydrolysing a silane's remaining ligands. So these numbers don't say whether a real film grows. No barrier in a layer has been checked against a measurement.", "Forty cases on layers were searched again, from another seed and with twice the effort. In r²SCAN+rVV10, 76 bound states moved by 0.06 eV on average (5% of the binding), and three were lower by 0.2 to 0.9 eV. 126 reactions' tops moved by 0.15 eV (13% of their mean distance from the gas's level): 12 were lower by 0.2 to 1.3 eV, and 14 higher by 0.2 to 1.0. So the fastest rate at 250 °C moved over a hundredfold on 17 of 75 faces. Both searches share their potentials and their rules for sites, and can miss the same path.", "Outside the rates, energies are electronic ones, extrapolated to no smearing, with no zero-point, thermal or entropy terms and no spin–orbit coupling. They hold for this slab and coverage, and the slab's size wasn't varied for this case.", "These are calculated steps on ideal slabs, and no forecast of whether or where a film grows, even where the methods agree. A rule that we built on such steps called 22 of 50 published cases of selective deposition rightly (44%), where always saying “no selectivity” gets 25."], "on_the_full_layer": {"the_layer_alone": {"room_above_the_roomiest_site_Å": 2.4, "moments_muB": {"cell": 1.83}, "work_function_eV": 3.71, "dipole_e_Å": -1.19}, "binding": {"value": {"quantity": "adsorption energy of the whole precursor, which is negative where it binds", "eV": {"r²SCAN+rVV10": -0.88, "optB88-vdW": -1.06, "rev-vdW-DF2": -0.77}, "agreement": "The slab's 3 methods with dispersion agree on the sign, and span 0.29 eV, or 33% of r²SCAN+rVV10's value."}, "held_by": "no bond or hydrogen bond, going by distances", "shortest_distances_Å": {"its H to an inhibitor's O": 2.48}, "height_of_its_Ru_above_the_undisturbed_layer's_highest_heavy_atom_Å": 2.6, "bader_charge_of_the_bound_molecule_e": 0.0}, "reactions": [{"sort": "scission of one of its C–H bonds at the face's N", "equation": "Ru(EtCp)₂ → C₁₄H₁₇Ru* + H*, by C–H scission, with the H going to the face's N"}], "not_searched": ["No attack on the inhibitor was searched, since none of the usual sorts suits it and this precursor.", "The clean face's reaction Ru(EtCp)₂ → Ru(EtCp)* + EtCp* wasn't searched here."], "rates": {"celsius": [150, 250, 350], "gas_pressure_Pa": 10, "log10_collisions_with_a_site_per_second": [4.2, 4.1, 4.1], "the_whole_molecule": {"vibrations": "estimated", "entropy_of_adsorption_J_per_mol_K_at_250_C_and_1_bar": -198, "desorption": {"log10_prefactor_per_second_at_250_C": 18.2, "arrhenius_activation_energy_eV_at_250_C": {"r²SCAN+rVV10": 0.77, "rev-vdW-DF2": 0.66, "optB88-vdW": 0.95}, "log10_rate_constant_per_second": {"r²SCAN+rVV10": [9.1, 10.9, 12.0], "rev-vdW-DF2": [10.3, 11.9, 12.9], "optB88-vdW": [6.9, 9.1, 10.6], "spread": [3.4, 2.8, 2.3]}}, "log10_share_of_sites_taken_if_it_did_not_react": {"r²SCAN+rVV10": [-4.9, -6.7, -7.9], "rev-vdW-DF2": [-6.2, -7.7, -8.8], "optB88-vdW": [-2.7, -5.0, -6.5], "spread": [3.5, 2.7, 2.3]}}, "reactions": [{"equation": "Ru(EtCp)₂ → C₁₄H₁₇Ru* + H*, by C–H scission, with the H going to the face's N"}]}}, "on_the_layer_with_one_molecule_missing": {"the_layer_alone": {"room_above_the_roomiest_site_Å": 5.0, "moments_muB": {"cell": 0.91}, "work_function_eV": 3.68, "dipole_e_Å": -1.15}, "binding": {"value": {"quantity": "adsorption energy of the whole precursor, which is negative where it binds", "eV": {"r²SCAN+rVV10": -1.56, "optB88-vdW": -1.71, "rev-vdW-DF2": -1.36}, "agreement": "The slab's 3 methods with dispersion agree on the sign, and span 0.35 eV, or 22% of r²SCAN+rVV10's value."}, "held_by": "no bond or hydrogen bond, going by distances", "shortest_distances_Å": {"its C to the face's Ti": 2.74}, "height_of_its_Ru_above_the_undisturbed_layer's_highest_heavy_atom_Å": 0.9, "bader_charge_of_the_bound_molecule_e": 0.0}, "reactions": [{"sort": "scission of one of its C–H bonds at the face's N", "equation": "Ru(EtCp)₂ → C₁₄H₁₇Ru* + H*, by C–H scission, with the H going to the face's N"}], "not_searched": ["No attack on the inhibitor was searched, since none of the usual sorts suits it and this precursor.", "The clean face's reaction Ru(EtCp)₂ → Ru(EtCp)* + EtCp* wasn't searched here."], "rates": {"celsius": [150, 250, 350], "gas_pressure_Pa": 10, "log10_collisions_with_a_site_per_second": [4.2, 4.1, 4.1], "the_whole_molecule": {"vibrations": "estimated", "entropy_of_adsorption_J_per_mol_K_at_250_C_and_1_bar": -198, "desorption": {"log10_prefactor_per_second_at_250_C": 18.2, "arrhenius_activation_energy_eV_at_250_C": {"r²SCAN+rVV10": 1.45, "rev-vdW-DF2": 1.25, "optB88-vdW": 1.6}, "log10_rate_constant_per_second": {"r²SCAN+rVV10": [0.9, 4.3, 6.5], "rev-vdW-DF2": [3.3, 6.2, 8.1], "optB88-vdW": [-0.8, 2.9, 5.3], "spread": [4.1, 3.3, 2.8]}}, "log10_share_of_sites_taken_if_it_did_not_react": {"r²SCAN+rVV10": [0.0, -0.4, -2.4], "rev-vdW-DF2": [-0.1, -2.1, -4.0], "optB88-vdW": [0.0, 0.0, -1.2], "spread": [0.1, 2.1, 2.8]}}, "reactions": [{"equation": "Ru(EtCp)₂ → C₁₄H₁₇Ru* + H*, by C–H scission, with the H going to the face's N"}]}}, "run_times": ["annealing of the layer with the learned potential PET-MAD and D3(BJ), 2 runs (202 to 216 atoms): 539 to 628 s each on 16 vCPUs (AMD EPYC).", "search for the precursor's poses on the layer with the learned potential PET-MAD and D3(BJ), 2 runs (235 to 249 atoms): 903 to 1,019 s each on 16 vCPUs (AMD EPYC, Intel Xeon).", "search for the precursor's reaction in the layer with the learned potential PET-MAD and D3(BJ), 2 runs (235 to 249 atoms): 1,994 to 3,039 s each on 16 vCPUs (AMD EPYC, Intel Xeon).", "r²SCAN+rVV10 relaxation of a molecule in the DFT code, with the learned potential PET-MAD choosing the steps, 2 runs (33 atoms): 48 to 336 s each on 16 vCPUs (AMD EPYC).", "r²SCAN+rVV10 single point of a molecule in the DFT code, with a search for lower electronic states (33 atoms): 36 s on 16 vCPUs (AMD EPYC).", "r²SCAN+rVV10 relaxation, with the learned potential PET-MAD choosing the steps, 8 runs (202 to 249 atoms): 876 to 4,307 s each on 32 vCPUs (AMD EPYC, Intel Xeon).", "anneals by molecular dynamics, and relaxations with a learned potential, and not DFT, 6 runs (235 to 249 atoms): 64 to 253 s each on one shared H100.", "r²SCAN+rVV10 single point, with a search for lower electronic states, 8 runs (202 to 249 atoms): 581 to 2,688 s each on 32 vCPUs (AMD EPYC, Intel Xeon).", "r²SCAN+rVV10 held relaxation, with the learned potential PET-MAD choosing the steps, 2 runs (249 atoms): 1,550 to 1,693 s each on 32 vCPUs (AMD EPYC, Intel Xeon).", "rev-vdW-DF2 single point, with a search for lower electronic states, 8 runs (202 to 249 atoms): 333 to 1,072 s each on 32 vCPUs (AMD EPYC, Intel Xeon).", "optB88-vdW single point, with a search for lower electronic states, 8 runs (202 to 249 atoms): 336 to 1,005 s each on 32 vCPUs (AMD EPYC, Intel Xeon).", "rev-vdW-DF2 single point of a molecule in the DFT code, with a search for lower electronic states (33 atoms): 32 s on 16 vCPUs (AMD EPYC).", "optB88-vdW single point of a molecule in the DFT code, with a search for lower electronic states (33 atoms): 22 s on 16 vCPUs (AMD EPYC).", "r²SCAN+rVV10 search for a saddle in the DFT code, with the learned potential PET-MAD choosing the steps, 2 runs (235 atoms): 13,138 to 13,620 s each on 32 vCPUs (Intel Xeon)."]}